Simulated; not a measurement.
{"formula": "NaEuAsS4", "space_group": "Ama2", "property": "phonon spectrum", "method": {"name": "harmonic phonons by finite displacements in r²SCAN", "program": "The DFT code for the forces and phonopy 4.13 for the interpolation, with our own scripts for the force constants and sums", "known_error": "In our tests of r²SCAN on magnetic insulators, mostly with a U, the highest optical frequency at Γ, without any longitudinal shift, was typically 1% from the measured one and at worst 35% (17 crystals), and the entropy, which lacks the spins' part, up to 22% too low (4)."}, "notes": ["The force constants are from frozen waves at 6 distinct wavevectors, on a superlattice that is at least 12 Å across. The softest waves were calculated again with more k-points.", "The sums over the modes are given whether or not the crystal survives to each temperature, and leave out anharmonicity, thermal expansion and the spins' part.", "An instability between the calculated wavevectors could be missed, as could a weak one to a uniform strain.", "The Debye temperature is that of a Debye spectrum with the same mean frequency, and can lie far from the usual one, which rests on the sound waves.", "The dispersion's lines are in the reciprocal axes of the conventional cell, and run from Γ up to the wave that doubles the primitive cell. A point with * is interpolated, which is least sure for the lowest branches, and can make a real mode imaginary. Without the LO–TO splitting, its longitudinal modes may be too low at ζ = 0, and any interpolated point is less sure.", "Wavevectors q are in the reciprocal axes of the conventional cell. After ≡ comes the shortest equivalent one.", "The remaining notes are on the crystal's structure and ground state.", "r²SCAN can make the volume of a compound of divalent Eu 5% too small.", "r²SCAN puts europium's filled 4f states too high, so the real gap may be much wider than r²SCAN's.", "r²SCAN can choose the wrong magnetic order, or give one to a crystal that really has none."], "caution": "Some of these results are doubtful; see the notes after them.", "values": {"has_imaginary_modes": false, "highest_frequency_cm-1": 410, "optical_frequencies_at_gamma_cm-1": [37, 53, 55, 65, 75, 76, 84, 87, 110, 110, 111, 113, 115, 142, 145, 156, 157, 162, 163, 183, 187, 197, 201, 202, 210, 210, 216, 238, 239, 267, 268, 320, 339, 380, 381, 389, 390, 390, 410], "frequencies_at_zone_boundary_cm-1": {"q = (0, 1/2, 1/2)": [24, 42, 48, 52, 63, 65, 68, 76, 76, 91, 100, 100, 103, 113, 119, 125, 139, 146, 146, 159, 161, 164, 170, 174, 199, 200, 205, 210, 218, 226, 239, 240, 267, 270, 318, 321, 384, 386, 394, 397, 399, 400], "q = (1/2, 0, 0)": [31, 31, 36, 36, 49, 49, 73, 73, 77, 77, 91, 91, 112, 112, 117, 117, 144, 144, 156, 156, 163, 163, 185, 185, 199, 199, 206, 206, 213, 213, 240, 240, 268, 268, 326, 326, 380, 380, 390, 390, 405, 405], "q = (0, 0, 1) ≡ (0, 1, 0)": [31, 44, 50, 56, 56, 71, 78, 81, 83, 87, 90, 106, 109, 114, 115, 118, 135, 141, 152, 153, 159, 161, 186, 190, 206, 208, 209, 213, 215, 217, 238, 242, 259, 265, 321, 324, 390, 392, 393, 393, 398, 405], "q = (1/2, 1/2, 1/2)": [34, 45, 48, 49, 58, 61, 66, 79, 81, 87, 97, 101, 108, 116, 120, 121, 140, 146, 148, 154, 163, 163, 172, 174, 197, 200, 205, 209, 218, 226, 239, 240, 267, 270, 320, 320, 384, 386, 392, 396, 399, 402], "q = (1/2, 0, 1) ≡ (1/2, 1, 0)": [42, 42, 54, 54, 64, 64, 78, 78, 80, 80, 104, 104, 110, 110, 115, 115, 139, 139, 153, 153, 162, 162, 188, 188, 206, 206, 211, 211, 216, 216, 239, 239, 263, 263, 323, 323, 391, 391, 396, 396, 399, 399]}, "dispersion_cm-1": {"(ζ, 0, 0)": {"ζ = 0": [0, 0, 0, 37, 53, 55, 65, 75, 76, 84, 87, 110, 110, 111, 113, 115, 142, 145, 156, 157, 162, 163, 183, 187, 197, 201, 202, 210, 211, 216, 238, 239, 267, 268, 320, 339, 380, 381, 389, 390, 390, 410], "ζ = 1/4*": [17, 19, 30, 37, 49, 53, 68, 74, 75, 82, 87, 101, 111, 112, 115, 117, 143, 145, 156, 157, 163, 163, 183, 186, 197, 201, 203, 209, 212, 215, 239, 239, 267, 268, 321, 334, 380, 381, 389, 390, 396, 410], "ζ = 1/2": [31, 31, 36, 36, 49, 49, 73, 73, 77, 77, 91, 91, 112, 112, 117, 117, 144, 144, 156, 156, 163, 163, 185, 185, 199, 199, 206, 206, 213, 213, 240, 240, 268, 268, 326, 326, 380, 380, 390, 390, 405, 405]}, "(0, ζ, 0)": {"ζ = 0": [0, 0, 0, 37, 53, 55, 65, 75, 76, 84, 87, 110, 110, 111, 113, 115, 142, 145, 156, 157, 162, 163, 183, 187, 197, 201, 202, 210, 211, 216, 238, 239, 267, 268, 320, 339, 380, 381, 389, 390, 390, 410], "ζ = 1/2*": [28, 35, 36, 48, 57, 67, 68, 75, 77, 82, 94, 104, 111, 113, 115, 121, 139, 143, 151, 154, 161, 162, 183, 189, 203, 204, 205, 212, 213, 217, 237, 241, 264, 267, 321, 329, 386, 388, 391, 391, 394, 407], "ζ = 1": [31, 44, 50, 56, 56, 71, 78, 81, 83, 87, 90, 106, 109, 114, 115, 118, 135, 141, 152, 153, 159, 161, 186, 190, 206, 208, 209, 213, 215, 217, 238, 242, 259, 265, 321, 324, 390, 392, 393, 393, 398, 405]}, "(0, 0, ζ)": {"ζ = 0": [0, 0, 0, 37, 53, 55, 65, 75, 76, 84, 87, 110, 110, 111, 113, 115, 142, 145, 156, 157, 162, 163, 183, 187, 197, 201, 202, 210, 211, 216, 238, 239, 267, 268, 320, 339, 380, 381, 389, 390, 390, 410], "ζ = 1/2*": [27, 37, 48, 56, 59, 61, 75, 77, 81, 94, 97, 101, 102, 112, 117, 118, 141, 143, 151, 160, 161, 161, 171, 173, 198, 201, 207, 208, 221, 223, 239, 241, 268, 269, 316, 324, 385, 386, 395, 396, 399, 399], "ζ = 1": [31, 44, 50, 56, 56, 71, 78, 81, 83, 87, 90, 106, 109, 114, 115, 118, 135, 141, 152, 153, 159, 161, 186, 190, 206, 208, 209, 213, 215, 217, 238, 242, 259, 265, 321, 324, 390, 392, 393, 393, 398, 405]}}, "density_of_states": {"bin_width_cm-1": 25, "percent_of_modes": [1, 7, 10, 9, 11, 5, 10, 6, 12, 5, 5, 0, 4, 1, 0, 12, 3]}, "mean_frequency_cm-1": 186, "mean_frequency_by_element_cm-1": {"Na": 141, "Eu": 77, "As": 221, "S": 215}, "debye_temperature_of_the_mean_frequency_K": 356, "widest_gap_cm-1": 46, "branch_groups": [{"branches": 16, "range_cm-1": [0, 125], "kinetic_energy_percent": {"Eu": 34, "S": 32, "Na": 18, "As": 17}}, {"branches": 6, "range_cm-1": [135, 164], "kinetic_energy_percent": {"S": 68, "Na": 24}}, {"branches": 2, "range_cm-1": [170, 190], "kinetic_energy_percent": {"S": 71, "Na": 14, "As": 12}}, {"branches": 6, "range_cm-1": [197, 226], "kinetic_energy_percent": {"S": 78, "Na": 12}}, {"branches": 2, "range_cm-1": [237, 242], "kinetic_energy_percent": {"S": 89}}, {"branches": 2, "range_cm-1": [259, 270], "kinetic_energy_percent": {"S": 61, "Na": 36}}, {"branches": 2, "range_cm-1": [316, 339], "kinetic_energy_percent": {"S": 98}}, {"branches": 6, "range_cm-1": [380, 410], "kinetic_energy_percent": {"S": 64, "As": 36}}], "zero_point_energy_meV_per_atom": 34.5, "vibrational_free_energy_meV_per_atom": {"50 K": 34, "100 K": 29, "200 K": 9, "298 K": -21, "600 K": -157, "1000 K": -395}, "vibrational_entropy_J_per_K_mol_atoms": {"50 K": 4.9, "100 K": 12.7, "200 K": 25.2, "298 K": 34.0, "600 K": 50.7, "1000 K": 63.3}, "isochoric_heat_capacity_J_per_K_mol_atoms": {"50 K": 7.8, "100 K": 14.9, "200 K": 20.9, "298 K": 22.9, "600 K": 24.4, "1000 K": 24.7}, "isochoric_specific_heat_at_298_K_J_per_g_K": 0.424, "mean_on_site_force_constant_N_per_m": {"Na": 33, "Eu": 69, "As": 299, "S": 108}, "rms_displacement_along_one_axis_at_298_K_Å": {"Na": 0.226, "Eu": 0.126, "As": 0.101, "S": 0.13}, "rms_displacement_along_one_axis_at_0_K_Å": {"Na": 0.086, "Eu": 0.043, "As": 0.042, "S": 0.059}, "rms_displacement_by_axis_at_298_K_Å": {"Na": {"a": 0.334, "b": 0.165, "c": 0.122}, "Eu": {"a": 0.113, "b": 0.122, "c": 0.142}, "As": {"a": 0.103, "b": 0.101, "c": 0.098}, "S": {"a": 0.131, "b": 0.125, "c": 0.134}}}, "structure": {"cell": {"a": 9.979, "b": 9.964, "c": 6.784}, "sites": [["Na", "4b", 0.25, 0.1871, 0], ["Eu", "4a", 0, 0, 0.449], ["As", "4b", 0.25, 0.2836, 0.4741], ["S", "4b", 0.25, 0.0892, 0.6277], ["S", "4b", 0.25, 0.4353, 0.7102], ["S", "8c", 0.0688, 0.2847, 0.2927]], "relaxed_in": "r²SCAN", "starting_structure": "a measured one from the Crystallography Open Database"}, "ground_state": {"method": "r²SCAN", "program": "dft", "energy_above_hull_meV_per_atom": 14, "magnetic_order": "antiferromagnetic"}, "notes_on_the_results": {"notes": ["With so small a gap the electrons are smeared by 0.15 eV, as a metal's are, which can put some of them across it.", "The band gap in r²SCAN is too small for Born charges, so the LO–TO splitting is left out near Γ, and the top of each band of modes may be too low. So may the highest frequency, and any gap between the bands may be too wide or not be real.", "The zone's boundary is listed only where a wave doubles the cell. The softest mode there has 40% of its kinetic energy on Eu, 35% on Na and 25% on S. Na moves furthest.", "The forces are those of its calculated antiferromagnetic order at 0 K."]}, "run_times": {"this_property": ["r²SCAN single point, 170 runs (spin-polarised): from 44 s (28 atoms, 64 k-points) to 6.3 min (56 atoms, 96 k-points) on 16 vCPUs, summing to 7.7 h.", "phonopy, phonon spectrum and thermal properties from given force constants (14 atoms): 2 s on 4 vCPUs (Intel Xeon).", "phonopy, phonon density of states from given force constants (14 atoms): 2 s on 4 vCPUs (Intel Xeon).", "phonopy, phonon dispersion from given force constants (14 atoms): 1 s on 4 vCPUs (Intel Xeon).", "Together these used 123 vCPU-hours."]}}